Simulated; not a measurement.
{"formula": "BaPtWO6", "space_group": "P312", "property": "band gap", "method": {"name": "HSE06, without phonons or spin–orbit coupling, but for the values that name the coupling", "program": "dft", "known_error": "We have no test on such crystals, and in our tests on nine compounds of Pd, Pt or Ir without moments, none an oxide, fluoride or chloride, HSE06 missed the measured gap by 0.3 eV on average, either way."}, "notes": ["If this gap lies between the filled and the empty d levels of Pt, excitations within that shell can absorb light far below it.", "HSE06's band edges were sought on its k-mesh, at points where the ground state's bands lie at or near their edges, and where its own levels pointed to a narrower gap. So a place that symmetry doesn't fix is usually taken from those bands, and is only rough.", "The change that spin–orbit coupling makes to the gap is from HSE06 made self-consistent with it.", "Coordinates of k are in the reciprocal axes of the conventional cell."], "structure": {"cell": {"a": 5.294, "c": 5.704}, "sites": [["Ba", "1a", 0, 0, 0], ["Pt", "1d", "1/3", "2/3", 0.5], ["W", "1f", "2/3", "1/3", 0.5], ["O", "6l", 0.388, 0.0126, 0.689]], "relaxed_in": "r²SCAN", "starting_structure": "a calculated one from the Alexandria database"}, "values": {"band_gap_eV": 3.28, "gap_type": "indirect", "valence_top_at": "K", "conduction_bottom_at": "near k = (0.33, 0.33, 0.44)", "least_direct_gap_eV": 3.33, "least_direct_gap_at": "near k = (0.33, 0.33, 0.03)", "band_gap_with_spin_orbit_eV": 3.03, "gap_type_with_spin_orbit": "indirect, but nearly direct", "least_direct_gap_with_spin_orbit_eV": 3.04}, "ground_state": {"method": "r²SCAN", "program": "dft", "energy_above_hull_meV_per_atom": 109, "band_gap_eV": 2.1, "band_gap_with_spin_orbit_eV": 1.86, "magnetic_order": "none"}, "run_times": {"this_property": ["HSE06 single point with band energies, 2 runs (9 atoms): 16 s (48 k-points, bands at 3 k-points) and 22 s (81 k-points, bands at 6 k-points) on 16 vCPUs (AMD EPYC).", "HSE06+SOC single point with band energies (9 atoms, 48 k-points, bands at 3 k-points): 91 s on 16 vCPUs (AMD EPYC).", "Together these used 34 vCPU-minutes."]}}